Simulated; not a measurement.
{"formula": "RbNa2CrF8", "space_group": "P-1", "property": "effective masses", "method": {"name": "r²SCAN+U without spin–orbit coupling or phonons, as the bare bands' conductivity masses, averaged over each edge's carriers at 300 K", "program": "The DFT code and BoltzTraP2 26.3.1"}, "notes": ["A carrier's mass is the harmonic mean over directions.", "The distance to the next band is the least at one k-point, among the states within 0.1 eV of the edge.", "A density-of-states mass is that of one band with both spins which would hold as many carriers.", "The moments are held in their order, which a real crystal may have lost at 300 K. Another order, even of nearly the same energy, can halve or double a heavy mass.", "Values are capped at 50 mₑ. A heavier mass is only rough, and the interpolation's noise can make it far too light.", "These masses can depend strongly on the U, and with the same U two codes differed by a quarter in one of our tests. Real carriers in such a crystal may hop as small polarons, which are left out.", "The remaining notes are on the crystal's structure and ground state.", "In our tests on five chlorides and bromides, the gap in r²SCAN with a U was up to 1.5 eV too narrow. We have tested no fluoride, whose gap may be several eV too narrow.", "r²SCAN+U can choose the wrong magnetic order, or give one to a crystal that really has none."], "caution": "Some of these results are doubtful; see the notes after them.", "structure": {"cell": {"a": 4.703, "b": 5.407, "c": 7.282, "alpha": 83.47, "beta": 111.6, "gamma": 100.84}, "sites": [["Rb", "1a", 0, 0, 0], ["Na", "2i", 0.3622, 0.5366, 0.6924], ["Cr", "1b", 0, 0, 0.5], ["F", "2i", 0.0944, 0.7449, 0.3916], ["F", "2i", 0.2376, 0.2425, 0.4031], ["F", "2i", 0.3276, 0.9687, 0.7259], ["F", "2i", 0.2958, 0.5199, 0.999]], "relaxed_in": "r²SCAN+U (U = 1 eV on Cr)", "starting_structure": "a calculated one from the Alexandria database"}, "values": {"electron_mass_mₑ": "over 50", "electron_masses_by_direction_mₑ": {"at 6° from a": 44, "at 18° from the normal to the ab plane": "over 50", "at 19° from the normal to the ac plane": "over 50"}, "electron_density_of_states_mass_mₑ": 18, "effective_density_of_conduction_states_at_300_K_per_cm3": 1.9e+21, "distance_to_the_next_conduction_band_of_its_spin_eV": 0.0, "distance_to_the_conduction_bottom_of_the_other_spin_eV": 0.27, "hole_mass_mₑ": 11, "hole_masses_by_direction_mₑ": {"along b": 5.2, "at 22° from a": 18, "at 19° from the normal to the ab plane": 45}, "hole_density_of_states_mass_mₑ": 6.0, "effective_density_of_valence_states_at_300_K_per_cm3": 3.7e+20, "distance_to_the_next_valence_band_of_its_spin_eV": 0.0, "distance_to_the_valence_top_of_the_other_spin_eV": 1.06}, "ground_state": {"method": "r²SCAN+U", "program": "dft", "energy_above_hull_meV_per_atom": 46, "magnetic_order": "ferrimagnetic", "kind_of_order_is_decided_in_this_method": false}, "notes_on_the_results": {"notes": ["Electrons: 44.4 mₑ at 6° from a, 180 at 18° from the normal to the ab plane and 560 at 19° from the normal to the ac plane, with a harmonic mean of 100. Their density-of-states mass, that of one band with both spins which would hold as many carriers as all their valleys do, is 18.1 mₑ. At the edge's own wavevector, the next band of its spin lies 0.06 eV higher. Among the states within 0.1 eV of the edge, that vertical distance falls to zero. The other spin's edge lies about 0.27 eV higher.", "The gap of these bands, 1.21 eV, is well under HSE06's, 3.24, but HSE06 can overstate the gaps of such compounds, so either may be the nearer.", "The magnetic cell is twice as large as the crystal's primitive cell. That folds the bands, so the next band can be the same one, brought from another wavevector.", "The remaining notes are on the crystal's structure and ground state.", "The crystal's relaxation moved far from the starting structure.", "The magnetic order is undecided, since the lowest states are too close to rank with confidence.", "The gap depends on the order: in r²SCAN+U, though on other k-points, another state, with opposed spins and no net moment, has a gap that is about 0.1 eV wider."], "on_the_method": {"known_error": "We have no test on magnets or on bands as narrow as its electrons' and holes', whose masses depend strongly on the functional and the U, and whose real carriers often hop as small polarons."}}, "run_times": {"this_property": ["r²SCAN+U single point with band energies, 4 runs (24 atoms, 140 k-points, spin-polarised): from 51 s (bands at 82 k-points) to 6.0 min (bands at 320 k-points) on 16 vCPUs (Intel Xeon), summing to 12 min.", "BoltzTraP2, band interpolation and Boltzmann transport (24 atoms, 8 bands, 347 irreducible k-points): 5 s on 4 vCPUs (AMD EPYC).", "Together these used 3.3 vCPU-hours."]}}